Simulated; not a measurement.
{"formula": "Ta6RhPt5", "space_group": "Immm", "property": "relaxed structure and formation energy", "method": {"name": "r²SCAN", "program": "dft", "known_error": "On alloys and other crystals with few anions or none in our tests, it missed measured formation enthalpies by 0.05 eV per atom and volumes by 1.5% on average. Its competing phases and elements may have used any of our builds. Put on one zero, their energies agreed within 0.13 meV per atom in nine of ten, but about one magnetic run in fifty ended in another state."}, "notes": ["A learned potential took the relaxation's first steps, and DFT finished it. No distortion of lower symmetry was looked for, except any that an order of spins or orbitals brings, so the crystal may be unstable against one.", "The values with spin–orbit coupling rest on a further run, with no atom moved. All the others leave it out.", "The hull is built from a list of measured and predicted phases of these elements, in the same method. Most of those were relaxed by a learned potential and then loosely by DFT, which in a few left the potential's cell as it was.", "In our tests the cohesive energies of 22 transition metals missed by 0.4 eV per atom on average, and a compound carries its elements' errors in proportion.", "The states at the Fermi level are averaged over about 0.1 eV.", "A label such as Ta1 counts that element's sites, in the structure's order.", "The formation energy is relative to bcc Ta, fcc Rh and fcc Pt.", "Our list of phases has no other structure of this formula, so none was compared."], "values": {"formation_energy_eV_per_atom": -0.673, "energy_above_hull_meV_per_atom": 0, "cohesive_energy_eV_per_atom": 7.47, "band_gap_eV": 0.0, "states_at_fermi_level_per_eV_per_atom": 0.53, "unenhanced_sommerfeld_coefficient_mJ_per_K2_per_mol_of_atoms": 1.24, "density_g_per_cm3": 18.69, "volume_Å3_per_atom": 16.03, "magnetic_order": "none", "formation_energy_with_spin_orbit_eV_per_atom": -0.672, "band_gap_with_spin_orbit_eV": 0.0, "states_at_fermi_level_with_spin_orbit_per_eV_per_atom": 0.5, "dimensions_of_bonding": 3, "is_polar": false, "nearest_neighbours_Å": {"Pt–Pt": 2.8, "Ta–Ta": 2.8, "Rh–Pt": 2.81}, "neighbours": {"Ta1": "4 Ta at 2.80 Å, 2 Rh at 2.82 Å and 6 Pt (2 at 2.82 and 4 at 2.86 Å) [cuboctahedron]", "Ta2": "4 Ta (2 at 2.80 and 2 at 2.82 Å), 1 Rh at 2.83 Å and 7 Pt (2 at 2.83, 1 at 2.84 and 4 at 2.85 Å) [cuboctahedron]", "Rh": "4 Pt at 2.81 Å and 8 Ta (4 at 2.82 and 4 at 2.83 Å) [cuboctahedron]", "Pt1": "4 Pt at 2.80 Å and 8 Ta (4 at 2.85 and 4 at 2.86 Å) [cuboctahedron]", "Pt2": "2 Pt at 2.81 Å, 2 Rh at 2.81 Å and 8 Ta (2 at 2.82, 4 at 2.83 and 2 at 2.85 Å) [cuboctahedron]", "Pt3": "4 Pt (2 at 2.80 and 2 at 2.81 Å) and 8 Ta (2 at 2.84, 4 at 2.85 and 2 at 2.86 Å) [cuboctahedron]"}, "shortest_distances_of_other_pairs_Å": {"Rh–Rh": 3.97}, "lowest_mixture_of_other_formulas": [{"formula": "Ta4RhPt3", "space_group": "C2/m", "share_of_atoms": 0.667, "formation_energy_eV_per_atom": -0.663, "structure_is_by_analogy": true}, {"formula": "TaPt", "space_group": "P4/mmm", "share_of_atoms": 0.333, "formation_energy_eV_per_atom": -0.69, "structure_is_by_analogy": true}], "energy_above_that_mixture_meV_per_atom": 0}, "structure": {"cell": {"a": 3.97, "b": 8.138, "c": 11.906}, "sites": [["Ta", "4g", 0, 0.2463, 0], ["Ta", "8l", 0, 0.2518, 0.334], ["Rh", "2b", 0, 0.5, 0.5], ["Pt", "2c", 0.5, 0.5, 0], ["Pt", "4i", 0, 0, 0.1672], ["Pt", "4j", 0.5, 0, 0.3342]], "relaxed_in": "r²SCAN", "before_relaxation": {"source": "a guess, made by putting other elements into another crystal's structure, and relaxing or resizing it with learned potentials", "space_group": "Immm", "cell": {"a": 3.972, "b": 8.143, "c": 11.913}, "sites": [["Ta", "4g", 0, 0.245, 0], ["Ta", "8l", 0, 0.2523, 0.3338], ["Rh", "2b", 0, 0.5, 0.5], ["Pt", "2c", 0.5, 0.5, 0], ["Pt", "4i", 0, 0, 0.168], ["Pt", "4j", 0.5, 0, 0.3349]]}}, "notes_on_the_results": {"notes": ["The relaxed crystal is itself among the listed phases, one built by analogy with a form of Ta₆Ru₅Rh.", "No lower state came from starting with parallel or opposed spins."]}, "run_times": {"relaxation_and_ground_state": ["The learned potential PET-MAD, first guess at the structure, which DFT may not use (12 atoms): 10 s on 4 vCPUs (Intel Xeon).", "r²SCAN single point, 11 runs (12 atoms): from 12 s (216 k-points, light settings) to 38 s (189 k-points, spin-polarised, light settings) on 4 vCPUs (AMD EPYC), summing to 4.4 min.", "r²SCAN single point (24 atoms, 108 k-points, spin-polarised, light settings): 16 s on 16 vCPUs (AMD EPYC).", "r²SCAN relaxation, 2 runs (12 atoms, 4 steps): 11 s (288 k-points) and 13 s (432 k-points) on 16 vCPUs (AMD EPYC).", "r²SCAN single point with band energies (12 atoms, 288 k-points, bands at 193 k-points): 14 s on 16 vCPUs (AMD EPYC).", "r²SCAN single point with density of states (12 atoms, 128 k-points, 1,024-point k-mesh for the density of states): 16 s on 16 vCPUs (AMD EPYC).", "r²SCAN+SOC single point with density of states (12 atoms, 128 k-points, 1,024-point k-mesh for the density of states): 44 s on 16 vCPUs (AMD EPYC).", "Together these used 49 vCPU-minutes."]}}